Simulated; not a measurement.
{"formula": "CaMo2O4", "space_group": "Pnma", "property": "altermagnetism and spin splitting", "method": {"name": "r²SCAN+U (U = 2.7 eV on Mo)", "program": "dft", "known_error": "Its classing of a given order agreed with a second analysis for all 137 antiferromagnets in our tests, so it is as sure as the calculated order and structure."}, "notes": ["These values belong to the calculated collinear order, which may well not be the real one, and another order would have others.", "The remaining notes are on the crystal's structure and ground state.", "The gap in r²SCAN+U may be too narrow, but a U on Mo or W can also open a gap in a crystal that is really a metal.", "r²SCAN+U can choose the wrong magnetic order, or give one to a crystal that really has none."], "caution": "The crystal's structure or ground state is in some doubt; see the notes after the results.", "values": {"is_altermagnet": false, "largest_spin_moment_within_a_sphere_μB": 1.67, "best_other_order_less_best_altermagnet_meV_per_magnetic_atom": -78}, "structure": {"cell": {"a": 9.511, "b": 3.102, "c": 11.322}, "sites": [["Ca", "4c", 0.2396, 0.25, 0.1564], ["Mo", "4c", 0.0604, 0.25, 0.3844], ["Mo", "4c", 0.0876, 0.25, 0.8985], ["O", "4c", 0.0897, 0.25, 0.5742], ["O", "4c", 0.297, 0.25, 0.8229], ["O", "4c", 0.3792, 0.25, 0.5305], ["O", "4c", 0.4722, 0.25, 0.2839]], "relaxed_in": "r²SCAN+U (U = 2.7 eV on Mo)", "starting_structure": "a calculated one from the Materials Project"}, "ground_state": {"method": "r²SCAN+U", "program": "dft", "energy_above_hull_meV_per_atom": 0, "magnetic_order": "antiferromagnetic"}, "notes_on_the_results": {"notes": ["In the calculated order, spins are opposed in all of the Mo1–Mo1 pairs at 3.10 Å and in all of the Mo2–Mo2 pairs at 3.10 Å. An element's sites are numbered as they come in the structure. The real crystal's pattern can be another.", "It isn't an altermagnet, since a translation takes one spin's atoms to the other's, which makes the two spins' bands the same at every k-point. Of the orders that were searched, the best altermagnet lies 78 meV per Mo higher. That compares the best order of each sort on the structure and k-points of the search's rougher runs, and so leaves out what each gains by relaxing.", "The remaining notes are on the crystal's structure and ground state.", "The lowest calculated mixture of competing phases rests on the fitted energy of Mo, with which that metal's compounds are usually off by 0.1 eV for each of its atoms, and seldom by over 0.3. Alloys and other metal-rich compounds of Mo are left out in r²SCAN+U, and one of them might lower the mixture.", "In its magnetic order, a distortion shifts atoms by up to 0.03 Å, which is averaged out in the structure that is given.", "A U works against bonds between atoms of Mo or W, and favours moments in their place. In this crystal, atoms of Mo or W have moments, and their polyhedra share edges or faces. Not all such neighbours really bond. But if these do, their moments, their couplings and the gap may be false, and a form with shorter bonds may be more stable. An oxide may also seem much more stable than it is: of 36 with such moments, the U lowered the energy above the hull in 28, and by over 100 meV per atom in 11."]}}